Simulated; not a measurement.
{"formula": "ThB4", "space_group": "P4/mbm", "property": "Seebeck coefficient against doping and temperature", "of": {"carriers": "holes"}, "method": {"name": "Boltzmann equation at a constant relaxation time, on r²SCAN's bands with spin–orbit coupling", "program": "The DFT code and BoltzTraP2 26.3.1", "known_error": "In our tests on six undoped semimetals at 300 K, it had the wrong sign in four, and missed the measured coefficients by 9 to 177 μV/K. In later tests with the DFT code on ScAs and WSi₂, whose bands overlap by over 1 eV, it had the right signs, and missed their small coefficients by up to 7 μV/K. Our only test on a doped crystal whose bands overlap by over 0.1 eV in r²SCAN was Cu₃SbSe₄, which is really a semiconductor, and there it missed measured coefficients by up to 340 μV/K."}, "notes": ["Each mass is that of one parabolic band with as many holes and the same conductivity or Seebeck coefficient. Those are of the holes alone, and count the undoped crystal's own among them. The Seebeck mass is null where no such band was found.", "The values without an axis are for grains of all orientations side by side.", "While one sign of carrier conducts, the coefficient depends on how the relaxation time changes with energy, and not on its length. The second set of values has scattering in proportion to the density of states, which in doped crystals missed measurements by more, nearly always falling short, and sometimes had the wrong sign. Among undoped semimetals it had the measured sign in CoSi, NbP, NbAs, TaAs and ScAs, but on r²SCAN's bands not in Fe₂VAl.", "Doping only moves the Fermi level in the static crystal's bands, which is crude at 10²¹ per cm³. Phonon drag and polarons are left out, and whether the crystal can be so doped or so heated isn't calculated."], "caution": "Some of these results are doubtful; see the notes after them.", "structure": {"cell": {"a": 7.26, "c": 4.122}, "sites": [["Th", "4g", 0.1853, 0.6853, 0], ["B", "4e", 0, 0, 0.2009], ["B", "4h", 0.4098, 0.9098, 0.5], ["B", "8j", 0.039, 0.1745, 0.5]], "relaxed_in": "r²SCAN", "starting_structure": "a measured one from the Crystallography Open Database"}, "values": {"seebeck_coefficient_microvolt_per_K": null}, "ground_state": {"method": "r²SCAN", "program": "dft", "energy_above_hull_meV_per_atom": 0, "magnetic_order": "none"}, "notes_on_the_results": {"notes": ["The interpolation misses further points by about 25 meV, which is more than our check allows. So the figures are only a guide, and aren't counted as this crystal's values.", "The undoped crystal's own electrons and holes change the coefficient by 10 μV/K or more up to 10²¹ per cm³ at 300 K, up to 10²¹ at 600 K and up to 10²¹ at 900 K, and the second set's often at heavier doping and lower temperature too. Those values hang on the overlap, and on giving electrons and holes the same relaxation time. r²SCAN can close a real gap.", "The bands have an overlap of 1.61 eV, against an overlap of 1.45 eV without spin–orbit coupling. A narrow gap or an overlap can change much with the method, and these results with it. r²SCAN puts empty f bands too low and filled ones too high, so these results would be unreliable if the narrow f bands of Th lay near a band edge, which this calculation doesn't tell.", "Within 0.3 eV of their top, the valence bands have maxima at a point near k = (0.45, 0.45, 0.49) (4 valleys). Here k is in the reciprocal axes of the conventional cell. Valleys with a barrier of under 15 meV between them count as one.", "BoltzTraP2 interpolated the bands from 714 k-points that symmetry leaves distinct, and misses further points in and around the overlap by about 25 meV.", "If the real crystal has a gap, even HSE06 may leave it too narrow or closed, since the structure was relaxed without one, which can move the bonds that set it.", "The undoped values hang on the overlap, and the coefficient above all on the assumption that electrons and holes have the same relaxation time.", "The highest power factor is sought among the dopings of 10¹⁷ to 10²¹ per cm³ that give the coefficient the carriers' own sign, and leave the Fermi level within 0.5 eV of the overlap. At 300 K it is still rising at one of those limits. At 300, 600 and 900 K its coefficient is under 100 μV/K in size, so the carriers' own conduction of heat would leave a poor thermoelectric."]}, "run_times": {"this_property": ["r²SCAN+SOC single point with band energies, 4 runs (20 atoms, 224 k-points): from 23 s (bands at 30 k-points) to 59 s (bands at 250 k-points) on 16 vCPUs (AMD EPYC), summing to 3.1 min.", "BoltzTraP2, band interpolation and Boltzmann transport (20 atoms, 15 bands, 714 irreducible k-points): 29 s on 4 vCPUs (AMD EPYC).", "BoltzTraP2, band interpolation and search for valleys (20 atoms, 15 bands, 714 irreducible k-points): 22 s on 4 vCPUs (AMD EPYC).", "Together these used 53 vCPU-minutes."]}}